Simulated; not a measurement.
{"material": "amorphous Sb₄₈Ge₁₆Te₃₆", "family": "selector and phase-change alloys", "design": {"base": "Sb", "second": "Te", "second_percent": 36, "third": "Ge", "third_percent": 16, "fourth": null, "fourth_percent": 0}, "nominal_atomic_percent": {"Ge": 16.0, "Sb": 48.0, "Te": 36.0}, "method": "One cell of this glass, which learned potentials quenched from the melt and DFT then relaxed. One cell's values scatter about the glass's. The melts were cooled under a load, which was chosen to bring six trial glasses near their measured densities. So fast a quench leaves more disorder than a real glass has, and the composition may really crystallise or unmix. VASP then calculated the cells in r²SCAN+rVV10 at one k-point, without spin. A cell counts as relaxed if no force is over 0.15 eV/Å. A learned potential proposes how the ions follow a strain or a field, and directions in which it slides are pinned. That can leave one cell's modulus a fifth too high. The moduli are Voigt's averages, an upper bound. Neighbours are counted within 0.4 Å of the sum of their covalent radii but not across four-membered rings, and their means are over the atoms. The mean bond length averages each kind of bond's median. The formation energy is from the elements' crystals and molecules, whose runs had their own cutoff and k-meshes, with no correction. The electrons' responses are plain r²SCAN's. The spectrum is of independent electrons on a finer mesh, with the empty bands raised by HSE06's shift. Tauc's line is fitted where α is 100,000 to 400,000 per cm. The index is at 1550 nm, from that spectrum alone. The index leaves out the defects' absorption, below the Tauc gap or under 0.25 eV in r²SCAN. A nearly gapless cell's index can be a fifth from the others'.", "check_against_measurements": {"summary": "Against measurements on chalcogenide films and glasses, this method's mean error, and its root-mean-square error in a change, were: density 3% low and 4% (32 cases, and 1 with no value); Young's modulus 14% low and 20% (32 cases); index 7% high and 11% (18 cases); dielectric constant κ 4% high and 24% (8 cases, and 2 with no value); Tauc gap 22% low and 29% (27 cases). Over amorphous materials of all sorts, they were 1% high and 2% for 50 bond lengths, and 1% high and 13% for 53 coordination numbers. Between like materials the Tauc gap did no better than predicting no change. There were too few cases to judge dielectric constant κ. No formation energy or thermal conductivity was compared.", "properties": {"density": {"bar": "met", "least_change_taken_as_resolved": "10%"}, "Young's modulus": {"bar": "missed, with an error in a change of 20%, against a bar of 13% and 44% for predicting no change", "least_change_taken_as_resolved": "22%"}, "refractive index": {"bar": "missed, with an error in a change of 11%, against a bar of 3.5% and 22% for predicting no change", "least_change_taken_as_resolved": "13%"}, "mean bond length": {"bar": "missed, with an error in a change of 2.7% among films, against a bar of 2% and 22% for predicting no change", "least_change_taken_as_resolved": "4%"}, "mean coordination number": {"bar": "missed, with an error in a change of 13% (15% among films), against a bar of 10% and 69% for predicting no change", "least_change_taken_as_resolved": "17%"}}, "failed": {"Tauc gap, between like materials": "an error in a change of 29%, against a bar of 9% and 24% for predicting no change"}}, "atoms_in_the_cell": {"Ge": 16, "Sb": 48, "Te": 36}, "density_g_per_cm3": 5.867, "youngs_modulus_gpa": 29.101, "mean_coordination": 2.92, "mean_bond_length_angstrom": 2.818, "formation_energy_ev_per_atom": 0.078, "refractive_index": 5.495, "tauc_gap_ev": 0.317, "bulk_modulus_gpa": 21.432, "shear_modulus_gpa": 11.424, "hse06_gap_between_levels_at_gamma_ev": 0.663, "failures": ["It gave no response to a field. The electrons didn't reach self-consistency."], "structure_from_the_learned_potential": {"cubic_cell_side_angstrom": 14.712, "positions_angstrom": {"Ge": [[3.422, 13.841, 10.106], [6.159, 3.64, 12.14], [10.961, 5.404, 14.484], [13.499, 13.467, 0.212], [6.327, 1.356, 9.183], [0.362, 2.604, 10.905], [10.103, 11.182, 12.555], [9.165, 3.662, 9.053], [14.169, 5.821, 8.75], [13.771, 7.362, 1.493], [9.78, 4.284, 1.598], [13.259, 8.421, 12.968], [1.735, 8.849, 10.959], [10.234, 5.863, 8.992], [11.819, 7.687, 0.058], [1.097, 5.632, 6.08]], "Sb": [[2.61, 1.827, 14.496], [12.209, 13.175, 8.328], [9.678, 13.371, 9.681], [9.068, 5.37, 12.651], [11.996, 11.46, 4.101], [6.104, 2.35, 5.495], [10.179, 2.148, 7.064], [14.65, 10.527, 13.759], [0.545, 12.823, 6.87], [3.594, 4.708, 2.683], [4.931, 5.987, 12.314], [8.727, 2.091, 0.368], [12.317, 5.562, 10.635], [8.229, 10.724, 6.172], [6.15, 0.138, 12.714], [5.921, 10.366, 0.44], [5.885, 9.794, 10.49], [2.326, 2.444, 3.943], [6.138, 6.946, 9.903], [9.049, 10.595, 8.937], [14.443, 10.203, 9.71], [12.926, 1.271, 7.909], [0.692, 12.528, 3.126], [2.464, 12.603, 12.39], [14.593, 10.586, 5.133], [0.46, 7.919, 7.379], [3.44, 9.824, 4.78], [2.531, 3.559, 7.121], [10.35, 9.921, 0.304], [2.878, 7.556, 8.891], [11.518, 3.911, 3.591], [1.36, 8.466, 0.424], [3.693, 9.932, 12.412], [8.897, 7.417, 10.653], [4.728, 9.963, 7.789], [2.458, 13.896, 4.984], [8.714, 2.715, 11.544], [6.901, 6.361, 14.44], [8.342, 14.7, 7.492], [14.325, 4.734, 1.638], [5.75, 8.197, 3.918], [13.927, 12.972, 10.646], [9.503, 13.062, 1.896], [4.793, 12.323, 4.366], [10.267, 7.119, 6.601], [12.817, 11.087, 1.252], [6.029, 12.424, 6.939], [11.174, 1.082, 4.196]], "Te": [[4.311, 1.979, 11.237], [9.79, 13.129, 5.472], [7.42, 10.321, 2.959], [0.64, 6.892, 12.382], [10.634, 8.986, 3.688], [4.461, 0.854, 7.302], [0.822, 1.233, 1.893], [11.378, 9.71, 7.547], [12.9, 3.751, 14.07], [11.911, 13.264, 12.672], [0.551, 0.793, 12.883], [4.653, 7.878, 1.251], [6.707, 3.958, 8.277], [1.711, 6.598, 3.718], [2.034, 4.727, 0.084], [12.125, 8.873, 10.71], [13.003, 7.52, 3.989], [8.014, 0.64, 2.718], [4.684, 4.86, 5.54], [13.8, 0.532, 5.094], [8.279, 12.736, 14.024], [1.844, 4.894, 9.74], [4.183, 13.647, 14.373], [13.445, 4.487, 6.607], [11.524, 0.326, 1.293], [4.756, 1.293, 3.136], [8.144, 5.937, 2.745], [2.501, 11.595, 8.72], [6.08, 3.176, 0.053], [12.35, 2.588, 10.638], [7.621, 8.984, 13.395], [2.576, 10.642, 2.06], [6.07, 13.134, 10.473], [1.053, 1.058, 8.83], [9.184, 4.345, 5.195], [7.493, 7.773, 6.836]]}}, "structure_relaxed_by_dft": {"cubic_cell_side_angstrom": 14.863, "positions_angstrom": {"Ge": [[3.541, 14.006, 10.164], [6.224, 3.634, 12.265], [11.096, 5.392, 14.573], [13.685, 13.329, 0.178], [6.513, 1.552, 9.27], [0.448, 2.62, 11.165], [10.24, 11.063, 12.714], [9.38, 3.668, 9.108], [14.313, 5.752, 8.822], [13.888, 7.32, 1.492], [9.885, 4.309, 1.597], [13.431, 8.49, 13.074], [1.677, 8.976, 11.038], [10.445, 5.883, 9.09], [11.986, 7.666, 14.841], [1.005, 5.758, 6.052]], "Sb": [[2.65, 1.773, 14.671], [12.28, 13.388, 8.422], [9.722, 13.609, 9.754], [9.122, 5.292, 12.775], [12.059, 11.678, 4.179], [6.14, 2.402, 5.559], [10.3, 2.119, 7.118], [14.851, 10.58, 13.878], [0.596, 12.933, 6.905], [3.584, 4.948, 2.697], [5.01, 6.0, 12.509], [8.796, 2.098, 0.396], [12.524, 5.477, 10.797], [8.25, 10.87, 6.295], [6.074, 0.155, 12.925], [6.189, 10.713, 0.27], [5.936, 9.85, 10.593], [2.352, 2.625, 3.917], [6.164, 6.997, 10.048], [9.118, 10.786, 9.062], [14.496, 10.358, 9.825], [13.08, 1.342, 7.993], [0.716, 12.681, 3.151], [2.446, 12.72, 12.408], [14.691, 10.75, 5.136], [0.258, 7.954, 7.502], [3.557, 10.095, 4.683], [2.356, 3.565, 7.065], [10.562, 9.882, 0.34], [2.774, 7.687, 8.902], [11.611, 3.872, 3.608], [1.325, 8.454, 0.418], [3.69, 10.085, 12.448], [8.981, 7.321, 10.774], [4.7, 10.047, 7.891], [2.485, 14.071, 5.032], [8.821, 2.661, 11.579], [6.969, 6.48, 14.598], [8.317, 0.105, 7.593], [14.486, 4.657, 1.68], [5.894, 8.495, 3.76], [14.011, 13.206, 10.744], [9.732, 13.251, 1.927], [4.893, 12.606, 4.458], [10.399, 7.271, 6.733], [13.052, 10.997, 1.342], [6.017, 12.529, 7.094], [11.432, 0.988, 4.098]], "Te": [[4.224, 1.996, 11.538], [9.836, 13.188, 5.574], [7.523, 10.628, 2.831], [0.701, 6.981, 12.552], [10.767, 9.124, 3.827], [4.497, 1.046, 7.448], [0.882, 1.211, 1.981], [11.419, 9.858, 7.642], [13.061, 3.688, 14.246], [12.03, 13.242, 12.809], [0.426, 0.856, 13.215], [4.807, 8.15, 1.161], [6.966, 4.059, 8.253], [1.705, 6.82, 3.731], [2.034, 4.758, 0.159], [12.184, 9.038, 10.896], [13.012, 7.549, 3.982], [8.047, 0.579, 2.667], [4.613, 4.858, 5.715], [14.01, 0.627, 5.191], [8.491, 12.818, 14.231], [1.975, 4.902, 9.668], [4.025, 13.767, 14.5], [13.555, 4.492, 6.642], [11.763, 0.309, 1.221], [4.776, 1.441, 3.164], [8.312, 5.969, 2.839], [2.483, 11.692, 8.805], [6.206, 3.265, 0.062], [12.479, 2.565, 10.865], [7.727, 9.07, 13.398], [2.602, 10.806, 2.034], [6.142, 13.266, 10.792], [1.001, 0.95, 9.142], [9.284, 4.294, 5.2], [7.652, 7.763, 7.04]]}}, "run_times": ["melt and quench on a learned NEP in LAMMPS, and an anneal on PET-MAD-S 1.6, 6 runs (100 atoms): 674 to 910 s each on 4 vCPUs (Intel Xeon).", "r²SCAN+rVV10 relaxation in VASP, 6 runs (100 atoms): 746 to 2,190 s each on 16 vCPUs (AMD EPYC, Intel Xeon).", "r²SCAN response to a field in VASP, with no result, 3 runs: 99 to 12,154 s each on 16 vCPUs (AMD EPYC).", "r²SCAN+rVV10 elastic constants in VASP, 6 runs (100 atoms): 964 to 1,387 s each on 16 vCPUs (AMD EPYC, Intel Xeon).", "HSE06 levels in VASP, 4 runs (100 atoms): 175 to 358 s each on 16 vCPUs (AMD EPYC, Intel Xeon).", "r²SCAN optical spectrum in VASP, 4 runs (100 atoms): 477 to 1,046 s each on 16 vCPUs (AMD EPYC, Intel Xeon).", "r²SCAN response to a field in VASP (100 atoms): 3,507 s on 16 vCPUs (AMD EPYC).", "r²SCAN+rVV10 force constants in VASP (100 atoms): 823 s on 16 vCPUs (AMD EPYC)."]}